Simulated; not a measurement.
{"formula": "CdInPSe", "space_group": "R3m", "property": "dielectric response", "method": {"name": "r²SCAN perturbation theory for the field, and r²SCAN+rVV10 finite displacements for the vibrations, at 0 K", "program": "dft", "known_error": "In our tests against measurements, in r²SCAN, electronic permittivities of main-group and closed-shell compounds were typically 4% too high (65 crystals), and static ones under 20 were 4% off (85, mostly measured at room temperature)."}, "notes": ["In our tests on crystals that have gaps under 1.5 eV and no Pb or Bi, the electronic permittivity was up to 40% off.", "The indices and the reflectance, at normal incidence, hold well below the gap and above the vibrations, and the polarisability is by Clausius and Mossotti's relation. A single permittivity is a mean over directions, and the single index and the reflectance follow from the mean electronic permittivity. The principal indices are listed lowest first, and the birefringence is their spread.", "Tensors have x along a and y in the plane of a and b, and a Born tensor is that of the atom at its site's listed position, with a row for each direction of the field.", "The listed frequencies are harmonic, at Γ and transverse, with each degenerate set given once. Stability away from Γ wasn't calculated.", "The static permittivity is for a cell that keeps its shape, so it leaves out any part from a piezoelectric strain."], "caution": "Some of these results are doubtful; see the notes after them.", "structure": {"cell": {"a": 4.211, "c": 20.953}, "sites": [["Cd", "3a", 0, 0, 0], ["In", "3a", 0, 0, 0.4903], ["P", "3a", 0, 0, 0.1207], ["Se", "3a", 0, 0, 0.6165]], "relaxed_in": "r²SCAN+rVV10", "starting_structure": "a calculated one, made by putting other elements into a structure from the Materials Project or the Crystallography Open Database and relaxing it with the learned potential PET-OMat"}, "values": {"static_permittivity": 11.4, "electronic_permittivity": 8.17, "ionic_permittivity": 3.2, "refractive_index": 2.86, "principal_refractive_indices": [2.842, 2.866, 2.866], "birefringence": 0.025, "reflectance_below_the_gap": 0.232, "electronic_polarisability_Å3_per_formula_unit": 18.1, "static_permittivity_tensor": [[11.3, 0, 0], [0, 11.3, 0], [0, 0, 11.4]], "electronic_permittivity_tensor": [[8.21, 0, 0], [0, 8.21, 0], [0, 0, 8.07]], "born_charges_e": [{"site": "Cd", "mean": 2.13, "tensor": [[2.07, 0, 0], [0, 2.07, 0], [0, 0, 2.25]]}, {"site": "In", "mean": 2.69, "tensor": [[2.71, 0, 0], [0, 2.71, 0], [0, 0, 2.67]]}, {"site": "P", "mean": -2.43, "tensor": [[-2.65, 0, 0], [0, -2.65, 0], [0, 0, -1.98]]}, {"site": "Se", "mean": -2.4, "tensor": [[-2.13, 0, 0], [0, -2.13, 0], [0, 0, -2.94]]}], "infrared_active_frequencies_cm-1": [41, 145, 166, 192, 298, 307], "permittivity_that_each_adds": [0.0, 0.05, 1.17, 0.83, 0.23, 0.92], "other_optical_frequencies_cm-1": [], "highest_polar_longitudinal_frequency_cm-1": 333}, "ground_state": {"method": "r²SCAN+rVV10", "program": "dft", "energy_above_hull_meV_per_atom": 18, "magnetic_order": "none"}, "notes_on_the_results": {"notes": ["The least direct gap is only 0.96 eV in r²SCAN, whose gaps are usually too narrow, so the electronic permittivity and the figures that follow from it may be too large. In our tests r²SCAN's ε∞ was 7% above measurement in GaAs, but 29% in Cu₂O, whose band edge has d states.", "Of the 3.20 that the ions add to the mean permittivity, 1.17 comes from the vibration at 166 cm⁻¹ (kinetic energy 63% Se and 37% Cd), 0.92 from that at 307 cm⁻¹ (80% P and 20% In) and 0.83 from that at 192 cm⁻¹ (65% Se and 34% In). The polar vibrations' mean frequency, weighted by what each adds and taken over inverse squares, is 202 cm⁻¹.", "The lowest optical vibration's kinetic energy is 46% In, 30% Cd, 14% Se and 11% P, and the highest one's 80% P and 20% In.", "The remaining notes are on the crystal's structure and ground state.", "At its size, the gap in r²SCAN+rVV10 is typically 20 to 40% too narrow, by our tests, and can be under half the real one."]}, "run_times": {"this_property": ["r²SCAN+rVV10 finite-difference Γ-point phonons with their ground state (4 atoms, 242 k-points): 19 s on 16 vCPUs (AMD EPYC).", "r²SCAN DFPT permittivity and Born charges with their ground state (4 atoms, 242 k-points, 1,323-point k-mesh for the density and further k-points of its own for the field's response): 1.7 min on 4 vCPUs (AMD EPYC).", "Together these used 12 vCPU-minutes."]}}